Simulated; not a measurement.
{"fragment": "CH3CH2C(O)CHCCC", "formula": "C7H6O", "face": "Ir(211)", "about": "Part of a network of reactions for the thermal atomic layer deposition of Ir on itself. The slab was cut from the crystal at rev-vdW-DF2's lattice (a = 3.859 Å), and is 8.5 Å thick, with its lowest 50% of atoms held. It has (111) terraces three atoms wide, between (100) steps. In rev-vdW-DF2's tests of this slab with Cl, CO and an adatom, a finer k-mesh than the energies' moved an energy of adsorption by up to 0.008 eV (0.4%), a wider cell (where the site was the same) by 0.009 eV (0.5%), and more held layers by 0.02 eV (1.2%), where the percentages are of those energies' mean size.", "method": "Plane-wave PAW DFT. rev-vdW-DF2 made the structures and vibrations, from starts that learned potentials proposed, and r²SCAN+rVV10, optB88-vdW and RPBE are single points on those structures. optB88-vdW is close kin to rev-vdW-DF2, so their agreement shows little, and RPBE has no dispersion, so it binds large fragments too weakly. A star marks what is adsorbed. Each fragment is alone in its cell on a clean face, where a film that grows is crowded and rough. Energies are electronic, with no zero-point energy unless they say so. The slab is Ir72, with its lowest 36 atoms held, in a cell of 1.09 nm² by 27.5 Å, with a dipole correction. Its k-mesh is 2×2 shifted for structures and 3×3 shifted for energies, which are extrapolated from a Gaussian smearing of 0.2 eV. Each energy had a search for lower electronic states. rev-vdW-DF2's also tested for a magnet, and the other methods have spin only where it found one. Free molecules and solids were relaxed in rev-vdW-DF2 too, in cells and meshes of their own, and each method has one cutoff for them and the slab. Atoms count as bonded within 1.22 times the sum of their covalent radii plus 0.1 Å, and hollows of different stacking aren't told apart. Wavenumbers are with the slab held still, so by the reduced mass the stretch of a bond to one of its atoms is too low, by up to about half where that atom is much the lighter.", "search": "The learned potential PET-MAD relaxed 112 starts, which were made by docking it at random sites. It then tried 96 changes to the lowest. Another learned potential relaxed 144 more starts. DFT relaxed 5 of the proposed structures.", "known_errors": ["Against 9 binding energies of H, O and small molecules on Ru, Rh and Ir, derived from measurements, the mean absolute error was 0.33 eV (29% of the mean size) in rev-vdW-DF2, 0.49 (43%) in r²SCAN+rVV10, 0.33 (29%) in optB88-vdW and 0.29 (25%) in RPBE. In rev-vdW-DF2, all of them were too strong. RPBE's error is mostly that of NH₃ and two alkanes, which it binds too weakly or not at all. In rev-vdW-DF2, 7 differences between them of over 0.2 eV (0.61 on average) were 25% off, and 100% had the right sign. So rev-vdW-DF2 missed our pass mark (0.2 eV and 25%, with differences under 50% off and 85% right in sign). Trends between faces are barely tested. No measured case had a halogen, a precursor or a large ligand, or was on Mo or a compound.", "A random 75 early fragments were searched again, about three times as hard and from another seed. In rev-vdW-DF2 that found a state over 0.1 eV lower (3% of a mean formation energy) in 6 of them, by at most 0.8 eV. The larger ones among them had had about 50 to 65 starts on PET-MAD, where later ones have 112."], "first_starts_that_became_something_else_on_PET-MAD": {"cyclo[C(CH2CH3)CHCCCO]*": 1}, "formation_energy_eV": {"reaction": "7 CH4(g) + H2O(g) → CH3CH2C(O)CHCCC* + 12 H2(g)", "rev-vdW-DF2": 6.53, "r²SCAN+rVV10": 7.19, "optB88-vdW": 6.57, "RPBE": 8.81, "range": "2.28 eV, 31% of their mean size (0.66 eV without RPBE)", "signs": "agree"}, "in_rev-vdW-DF2": {"bonded": "C to 3 Ir; C to 2 Ir; C to 1 Ir; O to 1 Ir", "bonds_to_the_slab_Å": {"C1–Ir(s)": [2.02, 2.02, 2.09], "C2–Ir(s)": [2.1, 2.23], "C3–Ir(s)": [1.96], "O7–Ir(s)": [2.02]}, "own_bonds_Å": {"C1–C2": 1.45, "C2–C3": 1.42, "C3–C4": 1.37, "C4–C6": 1.42, "C6–O7": 1.29, "C6–C8": 1.51, "C8–C11": 1.54}, "bader_charge_e": -0.83, "bader_charges_e": {"C1": -0.36, "C2": -0.17, "C3": -0.17, "C4": 0.02, "C6": 0.73, "O7": -1.06, "C8": 0.05, "C11": 0.03}, "work_function_eV": {"clean": 5.53, "with_it": 4.73}, "d_band_centre_of_the_bonded_atoms_when_clean_eV": -2.07, "largest_move_of_a_slab_atom_Å": 0.17, "wavenumbers_cm-1": "38 50 96 128 175 201 252 288 302 377 401 466 477 498 555 607 646 678 783 794 890 922 974 1033 1057 1116 1168 1227 1280 1338 1362 1385 1428 1442 1452 1531 2942 2955 2996 3016 3023 3058", "poses_and_their_eV_above_it_on_the_structures_mesh": [["C to 3 Ir; C to 2 Ir; C to 1 Ir; O to 1 Ir", 0.0], ["C to 3 Ir; C to 2 Ir; C to 1 Ir; O to 1 Ir", 0.1], ["C to 2 Ir (×2); C to 1 Ir; O to 1 Ir", 0.27]], "structure_Å": "C1 0.00 0.00 0.09; C2 -0.71 -0.93 0.95; C3 -0.04 -1.96 1.66; C4 0.88 -2.08 2.68; H5 0.96 -1.28 3.41; C6 1.81 -3.14 2.81; O7 1.95 -4.15 2.01; C8 2.85 -3.10 3.90; H9 2.93 -4.10 4.33; H10 2.52 -2.41 4.69; C11 4.20 -2.66 3.32; H12 4.97 -2.65 4.11; H13 4.53 -3.36 2.53; H14 4.14 -1.66 2.88; Ir(s) -1.24 0.66 -1.37; Ir(s) 0.95 -1.15 -1.37; Ir(s) 1.26 1.43 -0.55; Ir(s) -0.54 -2.97 0.06; Ir(s) -2.62 -1.13 0.09; Ir(s) 1.59 -4.60 0.07"}, "run_times": ["a search for a fragment's poses with the learned potential PET-MAD (86 atoms): 1,953 s on 16 vCPUs (Intel Xeon).", "relaxations with a learned potential, and not DFT (86 atoms): 33 s on one shared H100.", "rev-vdW-DF2 relaxation of a slab, 6 runs (72 to 86 atoms): 37 to 457 s each on 16 vCPUs (AMD EPYC).", "rev-vdW-DF2 single point on a slab, with a search for lower electronic states, 3 runs (72 to 86 atoms): 43 to 546 s each on 16 vCPUs (AMD EPYC).", "r²SCAN+rVV10 single point on a slab, with a search for lower electronic states, 2 runs (72 to 86 atoms): 262 to 302 s each on 16 vCPUs (AMD EPYC).", "optB88-vdW single point on a slab, with a search for lower electronic states, 2 runs (72 to 86 atoms): 62 to 76 s each on 16 vCPUs (AMD EPYC).", "RPBE single point on a slab, with a search for lower electronic states, 2 runs (72 to 86 atoms): 53 to 105 s each on 16 vCPUs (AMD EPYC).", "rev-vdW-DF2 force constants of an adsorbate by finite differences in the DFT code, 3 runs (86 atoms): 557 to 713 s each on 16 vCPUs (AMD EPYC)."]}